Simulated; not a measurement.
{"formula": "RbTl2CrBr6", "space_group": "R-3", "property": "band gap", "method": {"name": "HSE06, without phonons or spin–orbit coupling, but for the values that name the coupling", "program": "dft", "known_error": "In our tests on 44 magnetic insulators of 3d metals, HSE06 missed the measured gap, mostly an edge of absorption, by 0.7 eV on average, and was usually too wide."}, "notes": ["The least direct gap is taken within one spin.", "Excitations within a partly filled d shell can absorb light far below this gap.", "That is with the moments along c, and is only an estimate, since a magnet's band edges may be other states in the two methods.", "Coordinates of k are in the reciprocal axes of the conventional cell.", "The remaining notes are on the crystal's structure and ground state.", "r²SCAN+U+rVV10 can choose the wrong magnetic order, or give one to a crystal that really has none."], "caution": "The crystal's structure or ground state is in some doubt; see the notes after the results.", "values": {"band_gap_eV": 2.67, "gap_type": "indirect", "valence_top_at": "zone-boundary point k = (0, 0, 1.5)", "conduction_bottom_at": "zone-boundary point k = (0, 0.5, 1)", "least_direct_gap_eV": 2.86, "least_direct_gap_at": "zone-boundary point k = (0, 0, 1.5)", "band_gap_with_spin_orbit_eV": 2.64, "sizes_of_the_largest_moments_within_atomic_spheres_μB": {"Cr": 2.92}}, "structure": {"cell": {"a": 8.28, "c": 16.943}, "sites": [["Rb", "3a", 0, 0, 0], ["Tl", "6c", 0, 0, 0.2626], ["Cr", "3b", 0, 0, 0.5], ["Br", "18f", 0.0343, 0.2643, 0.5855]], "relaxed_in": "r²SCAN+U+rVV10 (U = 1 eV on Cr)", "starting_structure": "a calculated one from the Alexandria database"}, "ground_state": {"method": "r²SCAN+U+rVV10", "program": "dft", "energy_above_hull_meV_per_atom": 54, "band_gap_eV": 1.86, "band_gap_with_spin_orbit_eV": 1.83, "magnetic_order": "ferromagnetic"}, "notes_on_the_results": {"notes": ["Both edges belong to the majority spin.", "The gap with spin–orbit coupling is HSE06's, less the 0.03 eV that the coupling takes from the gap in r²SCAN+U+rVV10 on this structure.", "The remaining notes are on the crystal's structure and ground state.", "The crystal's relaxation moved far from the starting structure.", "The crystal's relaxation began in space group R3 with 10 atoms in the primitive cell, and ended within 0.03 Å of the higher symmetry of space group R-3.", "The spins lie 7.4 Å or more apart and hardly couple, so they would be paramagnetic at all but the lowest temperatures."]}, "run_times": {"this_property": ["HSE06 single point with band energies (10 atoms, 3×3×3 k-mesh, bands at 3 k-points, spin-polarised): 42 s on 16 vCPUs (Intel Xeon)."]}}